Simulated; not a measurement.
{"formula": "Y2O3", "space_group": "P-3m1", "property": "point defect", "of": {"defect": "C on O's site", "site": ["O", "1a", 0, 0, 0]}, "method": {"name": "r²SCAN supercell at one k-point, searched from several starting structures in PBEsol, corrected for its size, and set against HSE06's band edges", "program": "VASP 6.6.1, with our DFT code for the band edges and the permittivity, and pydefect 0.10.1 for the correction", "known_error": "Twenty-four acceptors' levels were 0.26 eV from measured ones on average, and mostly too deep; formation energies were 0.5 eV off for Schottky and Frenkel pairs, nearly all in halides, and a like calculation of neutral oxygen vacancies was 0.8 eV off."}, "notes": ["The remaining notes are on the crystal's structure and ground state.", "The gap in r²SCAN is typically 20 to 30% too narrow, by our tests."], "caution": "The crystal's structure or ground state is in some doubt; see the notes after the results.", "values": {"host_band_gap_eV": 5.75, "stable_charges": [4, 2, 1, 0, -1, -2], "further_charges_may_be_stable": true, "transition_levels": [{"charges": "+4/+2", "above_valence_band_eV": 2.42, "below_conduction_band_eV": 3.33}, {"charges": "+2/+1", "above_valence_band_eV": 2.7, "below_conduction_band_eV": 3.05}, {"charges": "+1/0", "above_valence_band_eV": 2.71, "below_conduction_band_eV": 3.04}, {"charges": "0/-1", "above_valence_band_eV": 2.73, "below_conduction_band_eV": 3.01}, {"charges": "-1/-2", "above_valence_band_eV": 3.55, "below_conduction_band_eV": 2.19}], "formation_energy_with_fermi_level_at_valence_band_top_eV": {"+4": -7.29, "+3": -4.83, "+2": -2.46, "+1": 0.24, "0": 2.95, "-1": 5.68, "-2": 9.24}, "formation_energy_with_fermi_level_in_mid_gap_eV": 2.81, "growth_for_these_energies": {"favours_the_defect": "most", "chemical_potentials_from_elements_at_0_K_eV": {"C": -0.14, "O": -5.7}, "in_equilibrium_with": ["solid Y₄C₇ from the Materials Project", "solid Y₂CO from Alexandria"]}, "unpaired_electrons": {"+4": 0, "+2": 2, "+1": 1, "0": 2, "-1": 1, "-2": 0}, "capture_of_a_carrier": {"charge_before": 0, "captures": "electron", "zero_phonon_line_eV": 3.01, "relaxation_energy_eV": 0.92, "mean_phonon_energy_meV": 52, "huang_rhys_factor": 17.7, "classical_barrier_to_nonradiative_capture_eV": 1.19, "emission_peak_if_radiative_eV": 2.09, "emission_width_at_300_K_eV": 0.59}}, "structure": {"cell": {"a": 3.656, "c": 5.847}, "sites": [["Y", "2d", "1/3", "2/3", 0.2492], ["O", "1a", 0, 0, 0], ["O", "2d", "1/3", "2/3", 0.6467]], "relaxed_in": "r²SCAN", "starting_structure": "a calculated one from the Open Quantum Materials Database"}, "ground_state": {"method": "r²SCAN", "program": "our DFT code", "energy_above_hull_meV_per_atom": 55, "magnetic_order": "none"}, "notes_on_the_results": {"notes": ["Charges from +4 to −2 were calculated, in a supercell of 70 atoms whose images lie 9.7 Å apart. There, at one mean-value k-point, away from Γ, VASP relaxed 27 defect structures with PBEsol, and then, with r²SCAN, the best at each charge that the defect held. A relaxation stops, often at its first step in the second functional, once it is predicted to gain under 4 meV more in the first or 8 meV in the second, and that gain is counted. One that runs out of steps may have up to 50 meV left. The size correction (after Kumagai and Oba) uses a static permittivity of 18.7 to 19.1 by axis. Of two sites it is on the one that is lowest at a charge of −2, by 1.11 eV in PBEsol. Its other charges were started only there, and on another site its levels may differ.", "Aligned by the mean electrostatic potential, HSE06's valence-band top lies 0.73 eV below r²SCAN's, and its conduction-band bottom 0.32 eV above r²SCAN's, whose gap is 4.69 eV with the supercell's settings. Unless it is said below, a deep level stays put while those edges move, so its depth changes by that edge's shift.", "The level (+4/+2) takes more than one electron at once, but there the charge +3 lies 0.04 eV higher, so near that a negative U isn't shown.", "At a charge of −2, it has 6 Y at 2.49 Å and 6 O at 3.05 Å, where O had 6 Y at 2.56 Å and 6 O at 2.95 Å. At a charge of −1, with one unpaired electron and 58% of the atoms' spin on one C, it has 6 Y at 2.55 Å and 6 O at 3.00 Å, where O had 6 Y at 2.56 Å and 6 O at 2.95 Å. At a charge of 0, with two unpaired electrons and 61% of the atoms' spin on one C, it has 6 Y at 2.62 Å and 6 O at 2.92 to 3.02 Å, where O had 6 Y at 2.56 Å and 6 O at 2.95 Å. At a charge of +1, with one unpaired electron and 53% of the atoms' spin on one C, it has 6 O at 1.45 to 3.02 Å and 6 Y at 2.58 to 2.68 Å, where O had 6 Y at 2.56 Å and 6 O at 2.95 Å, and one O atom has moved 1.5 Å towards the defect's site. At a charge of +2, with two unpaired electrons and 51% of the atoms' spin on one C, it has 6 O at 1.34 to 2.93 Å and 4 Y at 2.57 to 2.72 Å, where O had 6 Y at 2.56 Å and 6 O at 2.95 Å (of which 2 Y are now 2.80 Å away), and one O atom has moved 1.8 Å towards the defect's site.", "At a charge of 0 the defect can capture an electron from the conduction-band bottom, which frees 3.01 eV. The atoms then move, by 2.3 amu^½ Å in mass-weighted distance, and give 0.92 eV to phonons, so the emission peaks at 2.09 eV. Of that relaxation, 0.37 eV is the correction for the cell's size, mostly for the ions' polarisation beyond it. The motion and its forces are only those within the cell. By the forces that set off that motion, the phonons' mean energy is 52 meV, and so the Huang–Rhys factor is 18. That makes the band 0.52 eV wide at half its height in the cold, and 0.59 eV at 300 K. The two states' parabolas cross 1.2 eV up, which is the classical barrier to capture without light. Any error in HSE06's gap passes into these energies. Stiff modes rule the phonons' mean energy, so the Huang–Rhys factor is a lower bound. In our tests in GaN, this method's emission peaks were 0.15 to 0.9 eV too low.", "O₂ is taken as no richer than at 1000 K and 1 bar, and all else is at 0 K. With the Fermi level less than 1.82 eV above the valence-band top, or less than 1.13 eV below the conduction-band bottom, its energy is below zero, so it would form until it had pushed the Fermi level back.", "The charges +1 and 0 are stable by 0.01 eV at most, which is within this method's error, so they may not all be stable. Its structure at a charge of +4 isn't described here, and may differ by bonds that are broken or made. No charge more positive than +4 was calculated, though it may reach one, so a level may be missing, and the formation energy too high. Each charge's spin was chosen at a k-point that splits degenerate levels, and in PBEsol unless another came close there, so a higher one may be the true one. Only the nearest neighbours are listed, so longer bonds may be left out. HSE06 often makes so wide a gap too narrow, by a few tenths of an eV or, in the widest, by over 2 eV, so levels may lie further from one edge or both than is given, and one just inside the true gap may be missed. The edges' error also passes into the formation energies of charged states, and of those with a shallow or localised carrier.", "The remaining notes are on the crystal's structure and ground state.", "The crystal lies 55 meV per atom above another structure of this formula, a measured one (COD 1513300) in space group Ia-3."]}, "run_times": {"this_property": ["Our DFT code, r²SCAN single point (5 atoms, 196 k-points): 2 s on 4 vCPUs (AMD EPYC 9R45).", "Our DFT code, HSE06 single point with band energies (5 atoms, 100 k-points, bands at 2 k-points): 12 s on 16 vCPUs (AMD EPYC).", "Our DFT code, r²SCAN single point with band energies (5 atoms, 320 k-points, bands at 4 k-points): 6 s on 4 vCPUs (AMD EPYC).", "Our DFT code, r²SCAN DFPT Γ-point phonons, permittivity and Born charges with their ground state (5 atoms, 196 k-points, further k-points of its own for the field's response): 24 s on 4 vCPUs (Intel Xeon Platinum 8175M).", "pydefect, finite-size charge corrections, 37 runs: 2 to 4 s each on 4 vCPUs, summing to 83 s.", "Its runs, timed or not, include those on the perfect crystal, and any on an element, but not those behind its hull of competing phases."]}}